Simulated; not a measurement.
{"formula": "Cs6K3AlBi4", "space_group": "P6_3/mmc", "property": "Bader charges", "method": {"name": "r²SCAN+rVV10, with Bader's analysis of the density", "program": "our DFT code", "known_error": "In our tests on over 100 crystals, our DFT code's and VASP's mean charges of an element differed by 0.01 e in the median, and by about 0.3 e at most, in perchlorates, where our DFT code's match a calculation with all the electrons."}, "notes": ["Sites are numbered by element in the order of the structure's list, and are given only where an element's atoms differ by 0.05 e or more.", "A Bader charge is not an oxidation state: in a salt it's usually smaller, and in an alloy it also counts how the atoms share the space.", "Our own script averages the atoms' charges, and gives any maximum of the density on a bond between two like atoms of a non-metal or metalloid to those atoms.", "The values leave out spin–orbit coupling.", "The remaining notes are on the crystal's structure and ground state.", "The ground state's band edges weren't searched for again with spin–orbit coupling, so its gap with that may be too wide. The ground state's two gaps alone don't show whether spin–orbit coupling has inverted the bands.", "Without spin–orbit coupling, the gap in r²SCAN+rVV10 of a compound of Pb, Bi or Po can be far wider than the real one, as it is in PbTe and Bi₂Te₃.", "With spin–orbit coupling a gap in r²SCAN+rVV10 is usually too narrow, unless the bands are inverted, so it needn't be nearer the real one than the gap without."], "structure": {"cell": {"a": 11.11, "c": 11.659}, "sites": [["Cs", "12k", 0.2097, 0.4194, 0.5409], ["K", "6h", 0.1193, 0.2386, 0.25], ["Al", "2c", "1/3", "2/3", 0.25], ["Bi", "2a", 0, 0, 0], ["Bi", "6h", 0.4752, 0.9504, 0.25]], "relaxed_in": "r²SCAN+rVV10", "starting_structure": "a guess, made by putting other elements into another crystal's structure, and relaxing or resizing it with learned potentials"}, "values": {"mean_charges_e": {"Cs": 0.65, "K": 0.71, "Al": 1.1, "Bi": -1.78}, "charges_of_unlike_sites_e": {"Bi1": -1.92, "Bi2": -1.73}, "mean_basin_volumes_Å3": {"Cs": 42.9, "K": 24.9, "Al": 19.4, "Bi": 67.3}}, "ground_state": {"method": "r²SCAN+rVV10", "program": "our DFT code", "energy_above_hull_meV_per_atom": 0, "magnetic_order": "none"}, "run_times": {"this_property": ["Our DFT code, r²SCAN+rVV10 single point with Bader charges (28 atoms, 4×4×4 k-mesh): 45 s on 16 vCPUs (Intel Xeon)."]}}